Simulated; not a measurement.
{"formula": "FrBePO4", "space_group": "Pnma", "property": "electric field gradients and quadrupole couplings", "method": {"name": "r²SCAN", "program": "dft", "known_error": "In our tests on 74 crystals, 83 quadrupole couplings of various elements lay typically 10% from the measured ones, and within 25% four times in five, though small ones can be far off."}, "notes": ["The gradients are for atoms at rest. Vzz is the tensor's principal value of largest size. A coupling is the size of eQVzz/h, for the isotope's tabulated quadrupole moment Q (Stone, IAEA, INDC(NDS)-0833, 2021). A site's number counts its element's sites in the structure's order.", "We haven't compared a gradient at Fr with measurement, so the known error doesn't cover it.", "The values leave out spin–orbit coupling.", "The remaining notes are on the crystal's structure and ground state.", "Nearly all the compounds of Fr from which the hull is built are copies of like elements' compounds, so a missing competing phase is likelier than usual.", "The gap in r²SCAN is typically 20 to 30% too narrow, by our tests."], "structure": {"cell": {"a": 8.905, "b": 5.177, "c": 8.858}, "sites": [["Fr", "4c", 0.0072, 0.25, 0.1914], ["Be", "4c", 0.3285, 0.25, 0.9099], ["P", "4c", 0.179, 0.25, 0.5853], ["O", "4c", 0.0089, 0.25, 0.6055], ["O", "4c", 0.2555, 0.25, 0.7399], ["O", "8d", 0.2298, 0.0083, 0.4978]], "relaxed_in": "r²SCAN", "starting_structure": "a guess, made by putting other elements into another crystal's structure, with its cell estimated from like compounds, by learned potentials and a fit to DFT's volumes"}, "values": {"sites": {"Fr": {"Vzz_1e21_V_per_m2": 11.8, "asymmetry": 0.04}, "Be": {"Vzz_1e21_V_per_m2": -0.1, "asymmetry": 0.39, "isotope": "9Be", "quadrupole_coupling_size_MHz": 0.128, "highest_NQR_line_MHz": 0.066}, "P": {"Vzz_1e21_V_per_m2": 0.61, "asymmetry": 0.52}, "O1": {"Vzz_1e21_V_per_m2": 10.3, "asymmetry": 0.02, "Vzz_axis": "along its bonds to Be and P", "isotope": "17O", "quadrupole_coupling_size_MHz": 6.38, "highest_NQR_line_MHz": 1.91}, "O2": {"Vzz_1e21_V_per_m2": 10.4, "asymmetry": 0.03, "Vzz_axis": "along its bonds to Be and P", "isotope": "17O", "quadrupole_coupling_size_MHz": 6.45, "highest_NQR_line_MHz": 1.93}, "O3": {"Vzz_1e21_V_per_m2": 9.86, "asymmetry": 0.12, "Vzz_axis": "towards a neighbouring P", "isotope": "17O", "quadrupole_coupling_size_MHz": 6.1, "highest_NQR_line_MHz": 1.83}}}, "ground_state": {"method": "r²SCAN", "program": "dft", "energy_above_hull_meV_per_atom": 0, "magnetic_order": "none"}, "notes_on_the_results": {"notes": ["By Löwdin's projections, O1's p orbital along the axis of Vzz holds 1.54 electrons, and the two across it 1.81 each on average; O2's p orbital along the axis of Vzz holds 1.53 electrons, and the two across it 1.81 each on average; O3's p orbital along the axis of Vzz holds 1.53 electrons, and the two across it 1.80 each on average. These counts move charge from anions to cations, so they compare only between sites with like neighbours, and to about 0.03 electron. In our tests such counts followed large changes of a gradient, but not always those of about 10%."]}, "run_times": {"this_property": ["r²SCAN single point with electric field gradients (28 atoms, 90 k-points): 17 s on 16 vCPUs (Intel Xeon).", "r²SCAN single point (28 atoms, 90 k-points): 27 s on 16 vCPUs (Intel Xeon).", "Together these used 12 vCPU-minutes."]}}